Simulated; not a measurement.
{"formula": "CaTi2IrO8", "space_group": "Cmmm", "property": "band gap", "method": {"name": "HSE06, without phonons or spin–orbit coupling", "program": "dft", "known_error": "In our one test on a magnet of a 4d or 5d metal HSE06's gap was about 2 eV wider than the measured one, and in 44 magnetic insulators of 3d metals it missed by 0.7 eV on average."}, "notes": ["Whether the gap is direct is judged in the zone of the magnetic cell, which is twice as large as the crystal's primitive cell and folds its bands.", "HSE06 with spin–orbit coupling isn't set up here for magnets.", "Spin–orbit coupling, which is left out, may change this gap.", "The remaining notes are on the crystal's structure and ground state.", "The ground state's two gaps alone don't show whether spin–orbit coupling has inverted the bands.", "The magnetic orders were compared without spin–orbit coupling, which is strong on Ir, and can change which is lowest.", "r²SCAN can choose the wrong magnetic order, or give one to a crystal that really has none."], "caution": "Some of these results are doubtful; see the notes after them.", "structure": {"cell": {"a": 6.522, "b": 6.732, "c": 6.237}, "sites": [["Ca", "2a", 0, 0, 0], ["Ti", "4l", 0, 0.5, 0.2387], ["Ir", "2d", 0, 0, 0.5], ["O", "4i", 0, 0.3254, 0], ["O", "4j", 0, 0.2896, 0.5], ["O", "8o", 0.2107, 0, 0.2874]], "relaxed_in": "r²SCAN", "starting_structure": "a calculated one from the Alexandria database"}, "values": {"band_gap_eV": 1.18, "gap_type": "indirect", "least_direct_gap_eV": 1.31, "band_gap_with_spin_orbit_eV": null}, "ground_state": {"method": "r²SCAN", "program": "dft", "energy_above_hull_meV_per_atom": 105, "band_gap_eV": 0.17, "band_gap_with_spin_orbit_eV": 0.11, "magnetic_order": "antiferromagnetic"}, "notes_on_the_results": {"notes": ["HSE06 can hold up moments and open a false gap in a compound of a 4d or 5d metal that is really a metal, as many ruthenates and molybdates are."]}, "run_times": {"this_property": ["HSE06 single point with band energies (24 atoms, 32 k-points, bands at 6 k-points, spin-polarised): 64 s on 16 vCPUs (AMD EPYC)."]}}